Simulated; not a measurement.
{"formula": "MgB4", "space_group": "Pnma", "property": "surface energy and band edges", "of": {"face": "(1 0 1)", "termination": "B, with Mg at 0.12 Å beneath it as cut"}, "method": {"name": "r²SCAN on a slab, with HSE06 for the band edges that are marked so", "program": "dft", "known_error": "In our tests on ten faces, ionisation energies were on average 0.4 eV off in HSE06 and 0.8 in r²SCAN, and up to 1.1 and 1.7 too low (MgO), and seven faces' affinities 0.3 and 0.4 eV off on average, and up to 0.9 and 1.2; the surface energy is untested."}, "notes": ["The band edges are the crystal's own, and leave out the face's states in the gap.", "The cut breaks 34.7 Mg–B (2.36 to 2.68 Å) and 5.0 B–B (1.75 Å) bonds per nm², for the two new faces together.", "The slab is bare and stoichiometric. A learned potential (PET-OMat) chose its cut and starting positions, from which r²SCAN relaxed it, with its middle held. A reconstruction may have been missed."], "caution": "The crystal's structure or ground state is in some doubt; see the notes after the results.", "values": {"surface_energy_J_per_m2": 2.1, "ionisation_energy_eV": 2.55, "electron_affinity_eV": 2.1, "ionisation_energy_hse06_eV": 2.59, "electron_affinity_hse06_eV": 1.92, "empty_surface_states_below_conduction_bottom_eV": 0.65, "tensile_surface_stress_averaged_over_directions_N_per_m": 1.0, "outer_atoms_move_out_from_slab_middle_A": {"B": -0.37}}, "structure": {"cell": {"a": 5.483, "b": 4.38, "c": 7.398}, "sites": [["Mg", "4c", 0.043, 0.25, 0.1386], ["B", "4c", 0.0521, 0.25, 0.6478], ["B", "4c", 0.2214, 0.25, 0.8477], ["B", "8d", 0.1328, 0.0581, 0.4372]], "relaxed_in": "r²SCAN", "starting_structure": "a measured one from the Crystallography Open Database", "slab": {"atoms": 100, "thickness_A": 22.0, "surface_cell": {"a": 4.38, "b": 9.21, "gamma": 90.0}}}, "ground_state": {"method": "r²SCAN", "program": "dft", "energy_above_hull_meV_per_atom": 0, "magnetic_order": "none"}, "notes_on_the_results": {"notes": ["The whole of the slab's own gap lies at least 0.2 eV under the crystal's gap. In a thick crystal, charge would pass between the face and the inside and bend the bands, so the ionisation energy and the affinity may be too low by about as much.", "Another cut of this face gives 2.22 J/m².", "The remaining notes are on the crystal's structure and ground state.", "In r²SCAN, a gap as narrow as this crystal's is often half the real one, or less."]}, "run_times": {"this_property": ["The learned potential PET-OMat, first guess at the structure, which DFT may not use (20 atoms): 8 s on 4 vCPUs (Intel Xeon).", "The learned potential PET-OMat, screening and relaxations of candidate slabs, 4 runs (at most 128 atoms): from 91 s (1 face) to 8.1 min (13 faces) on 16 vCPUs, summing to 15 min.", "r²SCAN relaxation in a fixed cell, 11 runs (cell with vacuum): from 24 s (40 atoms, 63 k-points, 3 steps) to 3.9 min (100 atoms, 36 k-points, 4 steps) on 16 vCPUs, summing to 18 min.", "r²SCAN single point, 15 runs: from 4 s (40 atoms, 15 k-points, cell with vacuum) to 79 s (100 atoms, 78 k-points, cell with vacuum) on 16 vCPUs, summing to 6.8 min.", "r²SCAN single point (20 atoms, 224 k-points): 9 s on 4 vCPUs (AMD EPYC).", "HSE06 single point with band energies (20 atoms, 108 k-points, bands at 3 k-points): 46 s on 16 vCPUs (AMD EPYC).", "r²SCAN single point with band energies, 2 runs (20 atoms, bands at 1 k-point): 15 s (108 k-points) and 16 s (96 k-points) on 4 vCPUs (Intel Xeon).", "r²SCAN single point with band energies (100 atoms, 28 k-points, bands at 21 k-points, cell with vacuum): 85 s on 16 vCPUs (AMD EPYC).", "HSE06 single point, 4 runs (cell with vacuum): from 2.0 min (40 atoms, 15 k-points) to 9.2 min (60 atoms, 15 k-points) on 16 vCPUs (AMD EPYC), summing to 22 min.", "Together these used 17 vCPU-hours.", "These runs were for 4 cuts of its faces together."]}}